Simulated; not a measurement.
{"formula": "InGaP2", "space_group": "I-42d", "property": "point defect", "of": {"defect": "Si on Ga's site"}, "method": {"name": "r²SCAN supercell at one k-point, searched from several starting structures in PBEsol, corrected for its size, and set against HSE06's band edges", "program": "VASP 6.6.1, with our DFT code for the band edges and the permittivity, and pydefect 0.10.1 for the correction", "known_error": "Twenty donors' levels were 0.15 eV from measured ones on average, but the seven deeper than 0.1 eV were 0.4 off and the worst 1.4; formation energies were 0.5 eV off for Schottky and Frenkel pairs, nearly all in halides, and a like calculation of neutral oxygen vacancies was 0.8 eV off."}, "notes": ["Charges from +1 to −1 were calculated, in a supercell of 48 atoms whose images lie 10.6 Å apart. There, at one mean-value k-point, away from Γ, VASP relaxed eight defect structures with PBEsol, and then, with r²SCAN, the best at each charge that the defect held. A relaxation stops, often at its first step in the second functional, once it is predicted to gain under 4 meV more in the first or 8 meV in the second, and that gain is counted. One that runs out of steps may have up to 50 meV left. The size correction (after Kumagai and Oba) uses a static permittivity of 12.1 to 12.2 by axis.", "Only the nearest neighbours are listed, so longer bonds may be left out.", "The remaining notes are on the crystal's structure and ground state.", "The gap in r²SCAN is typically 20 to 30% too narrow, by our tests."], "caution": "The crystal's structure or ground state is in some doubt; see the notes after the results.", "structure": {"cell": {"a": 5.69, "c": 11.279}, "sites": [["In", "4a", 0, 0, 0], ["Ga", "4b", 0, 0, 0.5], ["P", "8d", 0.2771, 0.25, 0.125]], "relaxed_in": "r²SCAN", "starting_structure": "a calculated one from the Alexandria database"}, "values": {"host_band_gap_eV": 1.97, "stable_charges": [1, 0], "transition_levels": [{"charges": "+1/0", "above_valence_band_eV": 1.95, "below_conduction_band_eV": 0.01, "kind": "shallow donor"}], "formation_energy_with_fermi_level_at_valence_band_top_eV": {"+1": -0.92, "0": 1.04, "-1": 3.53}, "formation_energy_with_fermi_level_in_mid_gap_eV": 0.07, "growth_for_these_energies": {"favours_the_defect": "most", "chemical_potentials_from_elements_at_0_K_eV": {"Si": 0.0, "Ga": -0.69}, "in_equilibrium_with": ["the phases into which the crystal would decompose, in its place", "solid InP from the Materials Project", "solid SiP from the Materials Project"]}}, "ground_state": {"method": "r²SCAN", "program": "our DFT code", "energy_above_hull_meV_per_atom": 12, "magnetic_order": "none"}, "notes_on_the_results": {"notes": ["Aligned by the mean electrostatic potential, HSE06's valence-band top lies 0.25 eV below r²SCAN's, and its conduction-band bottom 0.13 eV above r²SCAN's, whose gap is 1.59 eV with the supercell's settings. Unless it is said below, a deep level stays put while those edges move, so its depth changes by that edge's shift.", "The level (+1/0) is shallow: no deeper state of its electron was found by a search that began in PBEsol, and a hydrogen-like model with a calculated band mass of 0.12 free-electron masses binds it by roughly 0.011 eV. No negative state was found to be stable in the gap (though the crossing (+1/−1) lies only 0.26 eV inside the conduction band).", "At a charge of +1, it has 4 P at 2.28 Å, where Ga had 4 P at 2.37 Å.", "At a charge of −1 it or the atoms near it can rearrange, but the best such structure that was found misses being stable by 0.53 eV where it comes nearest: it has 3 P at 2.29 Å, where Ga had 4 P at 2.37 Å (of which 1 P is now 3.46 Å away), and lies 1.3 Å off the site.", "These energies put the crystal 12 meV per atom above its competing phases of other formulas, which is within the functional's error, so it is taken as level with them, which narrows the chemical potentials' range or fixes them.", "With the Fermi level less than 0.92 eV above the valence-band top its energy is below zero, so it would form until it had pushed the Fermi level back.", "The remaining notes are on the crystal's structure and ground state.", "Learned potentials relaxed some other structures of this formula and put them higher, and DFT didn't calculate them, so one may still be lower."]}, "run_times": {"this_property": ["Our DFT code, r²SCAN single point (8 atoms, 75 k-points): 7 s on 4 vCPUs (AMD EPYC).", "Our DFT code, HSE06 single point with band energies (8 atoms, 75 k-points, bands at 3 k-points): 41 s on 16 vCPUs (Intel Xeon).", "Our DFT code, r²SCAN single point with band energies (8 atoms, 5×5×5 k-mesh, bands at 4 k-points): 5 s on 4 vCPUs (AMD EPYC).", "Our DFT code, r²SCAN DFPT Γ-point phonons, permittivity and Born charges with their ground state (8 atoms, 75 k-points, 8×8×8 k-mesh for the density and further k-points of its own for the field's response): 34 s on 16 vCPUs (AMD EPYC).", "pydefect, finite-size charge corrections, 11 runs: 2 s each on 4 vCPUs (Intel Xeon), summing to 22 s.", "Its runs, timed or not, include those on the perfect crystal, and any on an element, but not those behind its hull of competing phases."]}}